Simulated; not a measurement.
{"formula": "VB2O4", "space_group": "C2/c", "property": "dielectric response", "method": {"name": "r²SCAN+U (U = 1 eV on V) finite displacements for the vibrations and the Born charges, by forces and Berry phases, and HSE06 perturbation theory for the electronic permittivity, at 0 K, in its magnetic order", "program": "dft", "known_error": "In our tests of this method on magnetic insulators in which HSE06 gave a value, most of them with a U, the electronic permittivity was typically 5% from the measured one (12 crystals, whose mean errors reached 10%), and the static one typically 7% (15, many measured at room temperature, whose mean errors reached 21%)."}, "notes": ["Perturbation theory here doesn't take r²SCAN with spin, so the electronic permittivity is HSE06's, on the same structure.", "The indices and the reflectance, at normal incidence, hold well below the gap and above the vibrations, and the polarisability is by Clausius and Mossotti's relation. A single permittivity is a mean over directions, and the single index and the reflectance follow from the mean electronic permittivity. The principal indices are listed lowest first, and the birefringence is their spread.", "Tensors have x along a and y in the plane of a and b, and a Born tensor is that of the atom at its site's listed position, with a row for each direction of the field. An element's sites are numbered in the structure's order.", "The listed frequencies are harmonic, at Γ and transverse, with each degenerate set given once. Stability away from Γ wasn't calculated.", "The remaining notes are on the crystal's structure and ground state.", "In our tests on oxides, the gap in r²SCAN with a U missed measured ones by 0.5 eV on average, and was about as often too wide as too narrow.", "r²SCAN+U can choose the wrong magnetic order, or give one to a crystal that really has none."], "structure": {"cell": {"a": 9.576, "b": 5.574, "c": 4.443, "beta": 108.67}, "sites": [["V", "4e", 0, 0.1413, 0.25], ["B", "8f", 0.1864, 0.3928, 0.8752], ["O", "8f", 0.1389, 0.4128, 0.5334], ["O", "8f", 0.1481, 0.1508, 0.9797]], "relaxed_in": "r²SCAN+U (U = 1 eV on V)", "starting_structure": "a calculated one from the Open Quantum Materials Database"}, "values": {"static_permittivity": 6.75, "electronic_permittivity": 3.55, "ionic_permittivity": 3.21, "refractive_index": 1.88, "principal_refractive_indices": [1.826, 1.872, 1.951], "birefringence": 0.125, "reflectance_below_the_gap": 0.094, "electronic_polarisability_Å3_per_formula_unit": 6.16, "static_permittivity_tensor": [[6.91, 0, -0.07], [0, 6.96, 0], [-0.07, 0, 6.4]], "electronic_permittivity_tensor": [[3.39, 0, -0.15], [0, 3.51, 0], [-0.15, 0, 3.75]], "born_charges_e": [{"site": "V", "mean": 2.09, "tensor": [[2.33, 0, 0.04], [0, 2.1, 0], [0.02, 0, 1.84]]}, {"site": "B", "mean": 2.51, "tensor": [[2.31, -0.2, -0.04], [-0.26, 2.62, -0.05], [-0.06, -0.07, 2.61]]}, {"site": "O1", "mean": -1.8, "tensor": [[-1.29, -0.43, 0.1], [-0.47, -1.85, 0.23], [0.1, 0.18, -2.24]]}, {"site": "O2", "mean": -1.76, "tensor": [[-2.19, -0.37, -0.08], [-0.37, -1.81, 0.15], [-0.05, 0.14, -1.29]]}], "infrared_active_frequencies_cm-1": [298, 308, 333, 382, 408, 424, 487, 516, 650, 712, 743, 775, 925, 930, 967, 985, 1007, 1107], "permittivity_that_each_adds": [0.21, 0.22, 0.36, 0.07, 0.05, 0.09, 0.22, 0.0, 0.03, 0.04, 0.11, 0.36, 0.07, 0.43, 0.09, 0.24, 0.55, 0.07], "other_optical_frequencies_cm-1": [243, 246, 285, 294, 375, 418, 458, 462, 573, 602, 602, 630, 653, 715, 808, 863, 874, 977, 1088, 1101, 1130], "highest_polar_longitudinal_frequency_cm-1": 1220}, "ground_state": {"method": "r²SCAN+U", "program": "dft", "energy_above_hull_meV_per_atom": 0, "magnetic_order": "antiferromagnetic"}, "notes_on_the_results": {"notes": ["Of the 3.21 that the ions add to the mean permittivity, 0.55 comes from the vibration at 1007 cm⁻¹ (kinetic energy 60% B and 40% O), 0.43 from that at 930 cm⁻¹ (76% B and 24% O) and 0.36 from that at 333 cm⁻¹ (52% V and 43% O). The lowest vibration that adds 0.1 or more is at 298 cm⁻¹ (51% O and 41% V), and adds 0.21. The polar vibrations' mean frequency, weighted by what each adds and taken over inverse squares, is 504 cm⁻¹.", "The lowest optical vibration's kinetic energy is 87% V and 11% O, and the highest one's 63% B and 37% O.", "The structure's symmetry forbids piezoelectricity.", "For comparison, the crystal was relaxed again and calculated wholly in PBEsol, with a U of 2.4 eV on V. Its volume there is 0.6% smaller. Its gap on the k-mesh is then 3.35 eV. That gives a mean electronic permittivity of 3.91 and a static one of 7.02, with the lowest vibration at 243 cm⁻¹. That relaxation, and any run in PBEsol with phonons or Berry phases, count in this record's times, but not in its values."]}, "run_times": {"this_property": ["r²SCAN+U finite-difference Γ-point phonons with their ground state (28 atoms, 40 k-points, spin-polarised): 3.0 min on 16 vCPUs (AMD EPYC).", "r²SCAN+U single point with Berry-phase polarisation, 22 runs (28 atoms, 60 k-points, spin-polarised): 8 to 28 s each on 16 vCPUs, summing to 6.3 min.", "HSE06 single point (28 atoms, 12 k-points, spin-polarised): 20 s on 16 vCPUs (AMD EPYC).", "HSE06 DFPT permittivity and Born charges with their ground state (28 atoms, 12 k-points, further k-points of its own for the field's response, spin-polarised): 4.7 min on 16 vCPUs (AMD EPYC).", "PBEsol+U single point (28 atoms, 40 k-points, spin-polarised): 13 s on 4 vCPUs (AMD EPYC).", "PBEsol+U single point (28 atoms, 192 k-points, spin-polarised): 12 s on 16 vCPUs (AMD EPYC).", "PBEsol+U relaxation (28 atoms, 40 k-points, spin-polarised, 6 steps): 12 s on 16 vCPUs (AMD EPYC).", "PBEsol+U single point with band energies, 2 runs (28 atoms, 192 k-points, spin-polarised): 13 s (bands at 32 k-points) and 27 s (bands at 98 k-points) on 16 vCPUs (AMD EPYC).", "PBEsol+U DFPT Γ-point phonons, permittivity and Born charges with their ground state (28 atoms, 40 k-points, further k-points of its own for the field's response, spin-polarised): 79 s on 16 vCPUs (AMD EPYC).", "Together these used 4.5 vCPU-hours."]}}